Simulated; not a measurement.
{"formula": "C14H8Cl2N2O", "space_group": "P-1", "property": "orbital make-up of the electronic states", "method": {"name": "r²SCAN+rVV10, with Löwdin's projections of the states", "program": "our DFT code", "known_error": "In our tests on 61 crystals, our DFT code and VASP agreed within 0.05 eV on a centre and 1 point on a share nine times in ten, but another choice of orbitals often changes a share by 10 to 60% of itself, and typically moves a centre by 0.1 eV, or by 0.3 for an early metal's d and 0.7 for a metal's p."}, "notes": ["Our DFT code projects the states on free atoms' orbitals, made orthogonal by Löwdin's method, and our own script averages over energy, so counts and shares are approximate.", "A shell's centre is the mean energy of the middle 80% of its filled states, over all its element's atoms, and its marks are the means around their 10% and 90% points. Its count includes its share of the bonds, so a formally empty shell has one too.", "Energies are from the valence-band top, and states are counted down to −12 eV. A shell may have gaps between its marks, so its centre is a mean and needn't be a level. Weight in a distant band can pull a mark far out, and the centre too.", "The shares of the highest filled and the lowest empty state are means over any states that are degenerate with them. Those within 0.3 eV can differ, since a flatter band nearby can outweigh that state.", "The rest of the states lies in shells that aren't named, such as most elements' outer s, or in no orbital, as between the atoms.", "The remaining notes are on the crystal's structure and ground state.", "In a crystal of molecules, the gap in r²SCAN+rVV10 was typically 35 to 45% narrower than by G₀W₀ in our tests."], "caution": "Some of these results are doubtful; see the notes after them.", "values": {"filled_shells": {"C 2p": {"electrons_per_atom": 2.7, "centre_eV": -4.69, "lower_mark_eV": -9.5, "upper_mark_eV": -0.7}, "H 1s": {"electrons_per_atom": 0.7, "centre_eV": -5.52, "lower_mark_eV": -9.6, "upper_mark_eV": -2.8}, "O 2p": {"electrons_per_atom": 4.1, "centre_eV": -5.52, "lower_mark_eV": -10.2, "upper_mark_eV": -2.2}, "N 2p": {"electrons_per_atom": 3.5, "centre_eV": -3.51, "lower_mark_eV": -9.4, "upper_mark_eV": -0.8}, "Cl 3p": {"electrons_per_atom": 5.0, "centre_eV": -3.11, "lower_mark_eV": -6.5, "upper_mark_eV": -1.2}}, "shares_within_0.3_eV_of_the_valence_band_top_percent": {"C 2p": 71, "N 2p": 18, "Cl 3p": 6, "O 2p": 4, "the rest": 1}, "shares_within_0.3_eV_of_the_conduction_band_bottom_percent": {"C 2p": 65, "N 2p": 19, "O 2p": 9, "Cl 3p": 3, "the rest": 3}, "shares_of_the_highest_filled_state_percent": {"C 2p": 95, "N 2p": 2, "Cl 3p": 2, "the rest": 1}, "shares_of_the_lowest_empty_state_percent": {"C 2p": 65, "N 2p": 18, "O 2p": 10, "Cl 3p": 2, "the rest": 4}}, "structure": {"cell": {"a": 3.742, "b": 10.885, "c": 14.518, "alpha": 99.04, "beta": 91.76, "gamma": 99.21}, "sites": [["C", "2i", 0.0084, 0.3176, 0.1904], ["C", "2i", 0.0338, 0.8294, 0.6976], ["C", "2i", 0.0745, 0.7096, 0.7163], ["C", "2i", 0.1078, 0.8667, 0.6125], ["C", "2i", 0.1751, 0.2866, 0.0535], ["C", "2i", 0.1896, 0.6262, 0.6438], ["C", "2i", 0.2241, 0.7815, 0.5431], ["C", "2i", 0.2628, 0.6613, 0.5575], ["C", "2i", 0.3066, 0.2392, 0.9643], ["C", "2i", 0.3484, 0.1125, 0.9468], ["C", "2i", 0.3957, 0.3167, 0.8974], ["C", "2i", 0.4258, 0.859, 0.2026], ["C", "2i", 0.4815, 0.0635, 0.8635], ["C", "2i", 0.4681, 0.7328, 0.1857], ["H", "2i", 0.0574, 0.1061, 0.2471], ["H", "2i", 0.0755, 0.9599, 0.5999], ["H", "2i", 0.2746, 0.0541, 0.9992], ["H", "2i", 0.3128, 0.8968, 0.2668], ["H", "2i", 0.361, 0.4146, 0.9102], ["H", "2i", 0.3541, 0.5963, 0.5025], ["H", "2i", 0.3875, 0.6716, 0.2361], ["H", "2i", 0.5169, 0.9654, 0.8512], ["O", "2i", 0.0901, 0.4029, 0.0686], ["N", "2i", 0.0214, 0.5763, 0.8398], ["N", "2i", 0.1289, 0.2296, 0.1259], ["Cl", "2i", 0.2523, 0.4759, 0.6568], ["Cl", "2i", 0.3315, 0.8257, 0.4365]], "relaxed_in": "r²SCAN+rVV10", "starting_structure": "a measured one from the Crystallography Open Database"}, "ground_state": {"method": "r²SCAN+rVV10", "program": "our DFT code", "energy_above_hull_meV_per_atom": 368, "magnetic_order": "none"}, "notes_on_the_results": {"notes": ["What a shell has below the lowest energy that is counted, as in the 2s bands of N, O and F, is left out, so its count can be short. That limit may run through a band here, so the marks and centres of O 2p may depend on it."]}, "run_times": {"this_property": ["Our DFT code, r²SCAN+rVV10 single point with density of states (54 atoms, 63 k-points, 360-point k-mesh for the density of states): 3.5 min on 16 vCPUs (Intel Xeon)."]}}